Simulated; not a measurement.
{"formula": "PbFeO(BO3)", "space_group": "Pnma", "property": "the elastic constants, and the bulk, shear and Young's moduli", "method": {"name": "small strains, starting from the crystal as relaxed in vdW-DF3-opt2", "program": "VASP 6.6.1", "run_in": "vdW-DF3-opt2", "as_run": ["VASP strained the relaxed crystal, in vdW-DF3-opt2."], "in_general": "The cell is strained slightly along each independent direction, its atoms are relaxed, and the elastic constants are read from the stresses, in the ground state's own method and magnetic order. The moduli are Hill's means for a dense polycrystal at 0 K. They say how a perfect crystal gives at first, and nothing of when it yields or breaks. Our DFT code, VASP or ABINIT gives the forces and stresses, and our own scripts fit the constants to them. Outside our DFT code they also relax the atoms, and they correct VASP's stress for its cutoff."}, "notes": ["VASP strained the relaxed crystal, in vdW-DF3-opt2."], "structure": {"cell": {"a": 6.564, "b": 5.922, "c": 8.775}, "sites": [["Pb", "4c", 0.0179, 0.25, 0.3497], ["Fe", "4a", 0, 0, 0], ["B", "4c", 0.281, 0.25, 0.7617], ["O", "4c", 0.2058, 0.25, 0.9092], ["O", "4c", 0.3865, 0.25, 0.3993], ["O", "8d", 0.1792, 0.5459, 0.189]], "relaxed_in": "vdW-DF3-opt2", "starting_structure": "a measured one from the Crystallography Open Database"}, "values": {"bulk_modulus_in_GPa": null, "shear_modulus_in_GPa": null, "Young's_modulus_in_GPa": null}, "notes_on_the_results": {"notes": ["Stiffness: no result. A strained cell's calculation didn't finish."]}, "run_times": {"this_calculation": ["The learned potential PET-OMat, finite-difference Hessian to precondition DFT's relaxation, 3 runs (28 atoms): 12 s each on 4 vCPUs (AMD EPYC), summing to 36 s.", "VASP, vdW-DF3-opt2 relaxation in a fixed cell for the elastic constants, 2 runs (28 atoms, 630 k-points, spin-polarised): 4.8 h (4 steps) and 5.6 h (6 steps) on 32 vCPUs (AMD EPYC).", "VASP, vdW-DF3-opt2 relaxation in a fixed cell for the elastic constants, unfinished (28 atoms, 630 k-points, spin-polarised): 10 h on 32 vCPUs (AMD EPYC).", "Together these used 652 vCPU-hours."]}}